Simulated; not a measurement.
{"material": "BiScO₃/SrHf₀.₅Sn₀.₅O₃ on BaSnO₃(001)", "family": "junctions of perovskite oxides", "design": {"substrate": "BaSnO3", "face": "001", "first": "BiScO3", "second": "SrHf0.5Sn0.5O3"}, "junction": "BiScO₃/SrHf₀.₅Sn₀.₅O₃ on BaSnO₃(001)", "structure": "perovskite", "substrate": "BaSnO₃", "face": "(001)", "method": {"program": "dft", "version": "0.2.0 for most permittivities and relaxations of superlattices", "settings": "PAW at 520 eV. Each layer is relaxed in r²SCAN as a strained bulk crystal. Its band edges are those of a dielectric-dependent hybrid, which is PBE0 with its share of exact exchange set once to the inverse of the layer's electronic permittivity in r²SCAN. r²SCAN adds the shifts from a finer k-mesh and from spin–orbit coupling. The potentials at the atoms of an r²SCAN superlattice line up the two layers, whose middles are held while the interfaces relax, and the barriers are the mean of its two interfaces'."}, "check_against_measurements": {"summary": "The barrier for holes was compared with five measured junctions (Schafranek et al., 2011; Treske et al., 2015; Baniecki et al., 2017; Kim et al., 2019; Hoffmann et al., 2026), which are too few for a verdict. Two of the five are photoemission values that their authors think 0.3 and 0.4 eV too small, and two more junctions were left out since laboratories disagree. Its mean error was 0.58 eV in a value, more than the measured values' mean size of 0.34 eV, and 0.43 eV in a change between two junctions, which beats predicting no change (0.73 eV) only through one of the five. Two barriers calculated as 1.1 eV were measured as 0.16 and 0.30 eV, and one calculated as −0.54 eV as 0.15 eV. HSE06, which hadn't been chosen beforehand, did better on the same five, with 0.37 eV in a value and 0.16 eV in a change. The barrier for electrons did worse than predicting no change, with a mean error of 1.2 eV on six junctions, whose values were derived from valence offsets and gaps, or from tunnelling fits that their authors call underestimates (Kim et al., 2017 and 2019; Cho et al., 2021). Alloys and the gaps are unchecked.", "properties": {"barrier for holes": {"bar": "missed, with too few cases, an error in a change of 0.43 eV, against a bar of 0.35 and 0.73 for predicting no change, and an error in a value of 0.58 eV, against a bar of 0.17", "least_change_taken_as_resolved": "0.75 eV"}}, "failed": {"barrier for electrons": "an error in a change of 0.83 eV, against a bar of 0.13 and 0.27 for predicting no change"}}, "warnings": "An alloy is one small ordered cell, the interfaces are undoped, and the atoms don't vibrate. Whether a layer could be grown, or would relax its strain, separate or take another structure, is untested. Each bulk layer keeps a centre of inversion, so a ferroelectric is calculated unpolarised. The superlattice's free planes can polarise. In five junctions with a titanate, barring their moves in the plane changed the r²SCAN line-up by up to 0.05 eV. Relaxed in the DFT code's r²SCAN, eleven alloys' lattice constants lay from 0.1% below to 0.8% above the interpolated ones, so an alloy's strains can be out by that much. Two B cations in equal amounts are in rock-salt order, whose gap may be far from a random alloy's. The layers share an AO plane at one interface and a BO₂ plane at the other, and the barriers are the mean of the two. Those planes leave no charge even where the cations' valences differ, so any electron gas is left out.", "definitions": "The barrier for electrons is the second layer's conduction edge less the first's, and that for holes is the first's valence edge less the second's. Of the four methods, the last is the result, and the only one that the check against measurements speaks of. The substrate only sets the lattice in the plane. Strain is positive under tension, against a lattice that in an alloy is interpolated linearly between calculated ones.", "barriers_from_the_first_layer_into_the_second_eV": {"r²SCAN": {"electrons": 1.087, "holes": 0.468}, "HSE06": {"electrons": 1.099, "holes": 0.787}, "dielectric-dependent hybrid": {"electrons": 1.35, "holes": 1.203}, "that hybrid with spin–orbit coupling": {"electrons": 1.881, "holes": 1.172}}, "calculated_alignment": "straddling (type I)", "layers": [{"material": "BiScO₃", "is_an_ordered_model_of_an_alloy": false, "strains_along_the_cell_vectors_in_the_plane_percent": [2.55, 2.55], "principal_strains_in_the_plane_percent": [2.55, 2.55], "strain_along_the_growth_percent": -2.21, "mean_bonds_A": {"Sc–O": 2.147}, "mean_B_O_B_angles_degrees": {"in the plane": 144.0, "across the plane": 139.9}, "electronic_permittivity_r2scan": 6.05, "share_of_exact_exchange": 0.165, "orbitals_of_the_edges_r2scan": {"valence": {"O 2p": 0.749, "Sc 3d": 0.029, "Bi 6s": 0.18, "Bi 6p": 0.033}, "conduction": {"O 2s": 0.136, "O 2p": 0.133, "Sc 3s": 0.005, "Sc 4s": 0.019, "Sc 3d": 0.177, "Bi 6p": 0.529}}, "gap_eV": {"r²SCAN": 3.189, "HSE06": 3.815, "dielectric-dependent hybrid": 3.918, "that hybrid with spin–orbit coupling": 3.422}, "structure_before_relaxing_A": {"symbols": ["O", "O", "O", "O", "O", "O", "O", "O", "O", "O", "O", "O", "Sc", "Sc", "Sc", "Sc", "Bi", "Bi", "Bi", "Bi"], "cell": [[5.842, 0.0, 0.0], [0.0, 5.842, 0.0], [0.0, 0.0, 7.936411]], "positions": [[1.31445, 1.60655, -0.198405], [4.23545, 1.31445, 0.198405], [1.60655, 4.52755, -0.198405], [4.52755, 4.23545, 0.198405], [0.292108, 0.0, 1.984103], [2.628892, 2.921, 1.984103], [1.31445, 1.60655, 4.16661], [4.23545, 1.31445, 3.769801], [1.60655, 4.52755, 4.16661], [4.52755, 4.23545, 3.769801], [-0.292108, 0.0, 5.952308], [3.213108, 2.921, 5.952308], [0.0, 0.0, 0.0], [2.921, 2.921, 0.0], [0.0, 0.0, 3.968206], [2.921, 2.921, 3.968206], [2.921, 0.0, 1.984103], [0.0, 2.921, 1.984103], [2.921, 0.0, 5.952308], [0.0, 2.921, 5.952308]]}, "structure_after_relaxing_A": {"symbols": ["O", "O", "O", "O", "O", "O", "O", "O", "O", "O", "O", "O", "Sc", "Sc", "Sc", "Sc", "Bi", "Bi", "Bi", "Bi"], "cell": [[5.842, 0.0, 0.0], [0.0, 5.842, 0.0], [0.0, 0.0, 7.87932]], "positions": [[1.084168, 1.804704, 7.441636], [4.005168, 1.116296, 0.437684], [1.836832, 4.725704, 7.441636], [4.757832, 4.037296, 0.437684], [0.693341, 0.191885, 1.96983], [2.227659, 3.112885, 1.96983], [1.084168, 1.804704, 4.377344], [4.005168, 1.116296, 3.501976], [1.836832, 4.725704, 4.377344], [4.757832, 4.037296, 3.501976], [5.148659, -0.191885, 5.90949], [3.614341, 2.729115, 5.90949], [-0.0, -0.0, -0.0], [2.921, 2.921, -0.0], [0.0, -0.0, 3.93966], [2.921, 2.921, 3.93966], [2.949501, -0.191615, 1.96983], [-0.028501, 2.729385, 1.96983], [2.892499, 0.191615, 5.90949], [0.028501, 3.112615, 5.90949]]}}, {"material": "SrHf₀.₅Sn₀.₅O₃", "is_an_ordered_model_of_an_alloy": true, "strains_along_the_cell_vectors_in_the_plane_percent": [1.58, 1.58], "principal_strains_in_the_plane_percent": [1.58, 1.58], "strain_along_the_growth_percent": -1.11, "mean_bonds_A": {"Hf–O": 2.085, "Sn–O": 2.075}, "mean_B_O_B_angles_degrees": {"in the plane": 161.1, "across the plane": 156.9}, "electronic_permittivity_r2scan": 3.95, "share_of_exact_exchange": 0.253, "orbitals_of_the_edges_r2scan": {"valence": {"O 2p": 0.994}, "conduction": {"O 2s": 0.281, "O 2p": 0.123, "Hf 5s": 0.006, "Hf 6s": 0.103, "Sn 5s": 0.218, "Sr 4s": 0.014, "Sr 5s": 0.255}}, "gap_eV": {"r²SCAN": 4.745, "HSE06": 5.701, "dielectric-dependent hybrid": 6.471, "that hybrid with spin–orbit coupling": 6.476}, "structure_before_relaxing_A": {"symbols": ["O", "O", "O", "O", "O", "O", "O", "O", "O", "O", "O", "O", "Hf", "Sn", "Sn", "Hf", "Sr", "Sr", "Sr", "Sr"], "cell": [[5.842, 0.0, 0.0], [0.0, 5.842, 0.0], [0.0, 0.0, 8.05774]], "positions": [[1.31445, 1.60655, -0.201422], [4.23545, 1.31445, 0.201422], [1.60655, 4.52755, -0.201422], [4.52755, 4.23545, 0.201422], [0.292131, 0.0, 2.014435], [2.628869, 2.921, 2.014435], [1.31445, 1.60655, 4.230292], [4.23545, 1.31445, 3.827448], [1.60655, 4.52755, 4.230292], [4.52755, 4.23545, 3.827448], [-0.292131, 0.0, 6.043305], [3.213131, 2.921, 6.043305], [0.0, 0.0, 0.0], [2.921, 2.921, 0.0], [0.0, 0.0, 4.02887], [2.921, 2.921, 4.02887], [2.921, 0.0, 2.014435], [0.0, 2.921, 2.014435], [2.921, 0.0, 6.043305], [0.0, 2.921, 6.043305]]}, "structure_after_relaxing_A": {"symbols": ["O", "O", "O", "O", "O", "O", "O", "O", "O", "O", "O", "O", "Hf", "Sn", "Sn", "Hf", "Sr", "Sr", "Sr", "Sr"], "cell": [[5.842, 0.0, 0.0], [0.0, 5.842, 0.0], [-0.004311, 0.0, 8.044059]], "positions": [[1.325791, 1.59523, 7.754989], [4.244645, 1.327933, 0.286289], [1.593044, 4.514067, 7.75777], [4.511898, 4.24677, 0.28907], [0.402902, 0.071973, 2.021425], [2.515943, 2.992973, 2.000605], [1.32149, 1.593067, 4.308318], [4.248946, 1.32577, 3.732959], [1.588743, 4.51623, 4.311099], [4.5162, 4.248933, 3.735741], [5.434787, -0.071973, 6.022634], [3.321747, 2.849027, 6.043454], [-0.0, 0.0, -0.0], [2.921, 2.921, -0.0], [-0.002155, -0.0, 4.022029], [2.918845, 2.921, 4.022029], [2.949946, -0.125129, 2.00735], [-0.031101, 2.795871, 2.01468], [2.887743, 0.125129, 6.036709], [0.02679, 3.046129, 6.029379]]}}], "superlattice": {"thicknesses_A": {"BiScO₃": 21.7, "SrHf₀.₅Sn₀.₅O₃": 26.1}, "atoms_held": [1, 3, 6, 8, 11, 14, 17, 20, 23, 26, 29, 31, 34, 36, 39, 42, 45, 48, 51, 53, 56, 59, 63, 66, 70, 73, 76, 79, 82, 85, 89, 92, 95, 98, 102, 105, 108, 111, 115, 118], "structure_before_relaxing_A": {"symbols": ["O", "O", "O", "O", "O", "O", "O", "O", "O", "O", "O", "O", "O", "O", "O", "O", "O", "O", "O", "O", "O", "O", "O", "O", "O", "O", "O", "O", "O", "O", "O", "O", "O", "Sc", "Sc", "Sc", "Sc", "Sc", "Sc", "Sc", "Sc", "Sc", "Sc", "Sc", "Bi", "Bi", "Bi", "Bi", "Bi", "Bi", "Bi", "Bi", "Bi", "Bi", "Bi", "O", "O", "O", "O", "O", "O", "O", "O", "O", "O", "O", "O", "O", "O", "O", "O", "O", "O", "O", "O", "O", "O", "O", "O", "O", "O", "O", "O", "O", "O", "O", "O", "O", "O", "O", "O", "O", "O", "O", "Hf", "Hf", "Hf", "Sn", "Sn", "Sn", "Sn", "Sn", "Sn", "Sn", "Hf", "Hf", "Hf", "Sr", "Sr", "Sr", "Sr", "Sr", "Sr", "Sr", "Sr", "Sr", "Sr", "Sr", "Sr", "Sr"], "cell": [[5.842, 0.0, 0.0], [0.0, 5.842, 0.0], [-0.014011, 0.0, 47.811322]], "positions": [[1.070157, 1.804704, 47.373638], [1.084168, 1.804704, 7.441636], [1.084168, 1.804704, 15.320956], [4.005168, 1.116296, 8.317004], [4.005168, 1.116296, 16.196324], [1.822821, 4.725704, 47.373638], [1.836832, 4.725704, 7.441636], [1.836832, 4.725704, 15.320956], [4.757832, 4.037296, 8.317004], [4.757832, 4.037296, 16.196324], [0.693341, 0.191885, 1.96983], [0.693341, 0.191885, 9.84915], [0.693341, 0.191885, 17.72847], [2.227659, 3.112885, 1.96983], [2.227659, 3.112885, 9.84915], [2.227659, 3.112885, 17.72847], [1.084168, 1.804704, 4.377344], [1.084168, 1.804704, 12.256664], [1.084168, 1.804704, 20.135984], [4.005168, 1.116296, 3.501976], [4.005168, 1.116296, 11.381296], [4.005168, 1.116296, 19.260616], [1.836832, 4.725704, 4.377344], [1.836832, 4.725704, 12.256664], [1.836832, 4.725704, 20.135984], [4.757832, 4.037296, 3.501976], [4.757832, 4.037296, 11.381296], [4.757832, 4.037296, 19.260616], [5.148659, 5.650115, 5.90949], [5.148659, 5.650115, 13.78881], [3.614341, 2.729115, 5.90949], [3.614341, 2.729115, 13.78881], [3.614341, 2.729115, 21.66813], [-0.0, -0.0, -0.0], [-0.0, -0.0, 7.87932], [-0.0, -0.0, 15.75864], [2.921, 2.921, 7.87932], [2.921, 2.921, 15.75864], [-0.0, -0.0, 3.93966], [-0.0, -0.0, 11.81898], [-0.0, -0.0, 19.6983], [2.921, 2.921, 3.93966], [2.921, 2.921, 11.81898], [2.921, 2.921, 19.6983], [2.949501, 5.650385, 1.96983], [2.949501, 5.650385, 9.84915], [2.949501, 5.650385, 17.72847], [5.813499, 2.729385, 1.96983], [5.813499, 2.729385, 9.84915], [5.813499, 2.729385, 17.72847], [2.892499, 0.191615, 5.90949], [2.892499, 0.191615, 13.78881], [0.028501, 3.112615, 5.90949], [0.028501, 3.112615, 13.78881], [0.028501, 3.112615, 21.66813], [1.329024, 1.59523, 23.390075], [1.324713, 1.59523, 31.434134], [1.320402, 1.59523, 39.478193], [4.243567, 1.327933, 23.965434], [4.239256, 1.327933, 32.009493], [4.234945, 1.327933, 40.053552], [4.244645, 1.327933, 0.286289], [1.596277, 4.514067, 23.392856], [1.591966, 4.514067, 31.436915], [1.587655, 4.514067, 39.480974], [4.51082, 4.24677, 23.968215], [4.506509, 4.24677, 32.012274], [4.502198, 4.24677, 40.056333], [4.511898, 4.24677, 0.28907], [0.401824, 0.071973, 25.70057], [0.397513, 0.071973, 33.744629], [0.393202, 0.071973, 41.788688], [2.514865, 2.992973, 25.67975], [2.510554, 2.992973, 33.723809], [2.506243, 2.992973, 41.767868], [1.320412, 1.593067, 27.987463], [1.316101, 1.593067, 36.031522], [1.31179, 1.593067, 44.075581], [4.247868, 1.32577, 27.412104], [4.243557, 1.32577, 35.456163], [4.239246, 1.32577, 43.500222], [1.587665, 4.51623, 27.990244], [1.583354, 4.51623, 36.034303], [1.579043, 4.51623, 44.078362], [4.515122, 4.248933, 27.414886], [4.510811, 4.248933, 35.458945], [4.5065, 4.248933, 43.503004], [5.43802, 5.770027, 21.65772], [5.433709, 5.770027, 29.701779], [5.429398, 5.770027, 37.745838], [5.425087, 5.770027, 45.789897], [3.320669, 2.849027, 29.722599], [3.316358, 2.849027, 37.766658], [3.312047, 2.849027, 45.810717], [-0.001078, -0.0, 23.679145], [-0.005389, -0.0, 31.723204], [-0.0097, -0.0, 39.767263], [2.919922, 2.921, 23.679145], [2.915611, 2.921, 31.723204], [2.9113, 2.921, 39.767263], [2.921, 2.921, 0.0], [-0.003233, -0.0, 27.701174], [-0.007544, -0.0, 35.745233], [-0.011855, -0.0, 43.789292], [2.917767, 2.921, 27.701174], [2.913456, 2.921, 35.745233], [2.909145, 2.921, 43.789292], [2.948868, 5.716871, 25.686495], [2.944557, 5.716871, 33.730554], [2.940246, 5.716871, 41.774613], [5.809821, 2.795871, 25.693825], [5.80551, 2.795871, 33.737884], [5.801199, 2.795871, 41.781943], [2.890976, 0.125129, 21.671795], [2.886665, 0.125129, 29.715854], [2.882354, 0.125129, 37.759913], [2.878043, 0.125129, 45.803972], [0.025712, 3.046129, 29.708524], [0.021401, 3.046129, 37.752583], [0.01709, 3.046129, 45.796642]]}, "structure_after_relaxing_A": {"symbols": ["O", "O", "O", "O", "O", "O", "O", "O", "O", "O", "O", "O", "O", "O", "O", "O", "O", "O", "O", "O", "O", "O", "O", "O", "O", "O", "O", "O", "O", "O", "O", "O", "O", "Sc", "Sc", "Sc", "Sc", "Sc", "Sc", "Sc", "Sc", "Sc", "Sc", "Sc", "Bi", "Bi", "Bi", "Bi", "Bi", "Bi", "Bi", "Bi", "Bi", "Bi", "Bi", "O", "O", "O", "O", "O", "O", "O", "O", "O", "O", "O", "O", "O", "O", "O", "O", "O", "O", "O", "O", "O", "O", "O", "O", "O", "O", "O", "O", "O", "O", "O", "O", "O", "O", "O", "O", "O", "O", "O", "Hf", "Hf", "Hf", "Sn", "Sn", "Sn", "Sn", "Sn", "Sn", "Sn", "Hf", "Hf", "Hf", "Sr", "Sr", "Sr", "Sr", "Sr", "Sr", "Sr", "Sr", "Sr", "Sr", "Sr", "Sr", "Sr"], "cell": [[5.842, 0.0, 0.0], [0.0, 5.842, 0.0], [-0.014011, 0.0, 47.811322]], "positions": [[1.172473, 1.745265, 47.491731], [1.084168, 1.804704, 7.441636], [1.056457, 1.819651, 15.335419], [4.005168, 1.116296, 8.317004], [3.972759, 1.100931, 16.187012], [1.737768, 4.640351, 47.503337], [1.836832, 4.725704, 7.441636], [1.8251, 4.73034, 15.319889], [4.757832, 4.037296, 8.317004], [4.732455, 4.060587, 16.224607], [0.659934, 0.220197, 1.990089], [0.693341, 0.191885, 9.84915], [0.689539, 0.239784, 17.706327], [2.269908, 3.080672, 1.976188], [2.227659, 3.112885, 9.84915], [2.247358, 3.079747, 17.713231], [1.082075, 1.80762, 4.364502], [1.084168, 1.804704, 12.256664], [1.079707, 1.780469, 20.030807], [4.033076, 1.128113, 3.469546], [4.005168, 1.116296, 11.381296], [3.970702, 1.062309, 19.2845], [1.85104, 4.726883, 4.361534], [1.836832, 4.725704, 12.256664], [1.592086, 4.542369, 20.156973], [4.760721, 4.020392, 3.510709], [4.757832, 4.037296, 11.381296], [4.775679, 3.955913, 19.431665], [5.141379, 5.653816, 5.912465], [5.148659, 5.650115, 13.78881], [3.618928, 2.718294, 5.911915], [3.614341, 2.729115, 13.78881], [3.428191, 2.795964, 21.693111], [0.070696, -0.011601, -0.045138], [0.0, 0.0, 7.87932], [-0.008969, -0.014465, 15.749117], [2.921, 2.921, 7.87932], [2.939941, 2.942436, 15.760239], [-0.0101, -0.016968, 3.936694], [-0.0, 0.0, 11.81898], [0.001625, 0.037709, 19.7024], [2.946598, 2.926188, 3.946683], [2.921, 2.921, 11.81898], [2.88662, 2.890905, 19.727112], [2.925205, 5.668856, 1.935103], [2.949501, 5.650385, 9.84915], [2.956471, 5.685192, 17.700057], [5.790425, 2.666215, 1.938879], [5.813499, 2.729385, 9.84915], [5.897418, 2.685627, 17.761854], [2.888446, 0.188193, 5.910429], [2.892499, 0.191615, 13.78881], [0.033402, 3.102261, 5.892024], [0.028501, 3.112615, 13.78881], [0.063477, 3.330907, 21.457106], [1.401526, 1.516942, 23.409636], [1.324713, 1.59523, 31.434134], [1.318647, 1.598019, 39.485103], [4.282776, 1.360551, 24.027459], [4.239256, 1.327933, 32.009493], [4.233192, 1.33082, 40.05378], [4.0312, 1.195276, 0.417607], [1.535945, 4.448238, 23.343611], [1.591966, 4.514067, 31.436915], [1.587022, 4.517297, 39.486816], [4.433223, 4.316854, 24.048006], [4.506509, 4.24677, 32.012274], [4.500181, 4.249366, 40.056504], [4.630337, 4.05651, 0.396473], [0.417503, 0.02453, 25.713064], [0.397513, 0.071973, 33.744629], [0.383727, 0.075009, 41.795507], [2.4963, 2.992731, 25.684579], [2.510554, 2.992973, 33.723809], [2.506751, 2.997325, 41.768555], [1.337298, 1.577558, 27.993252], [1.316101, 1.593067, 36.031522], [1.302148, 1.613015, 44.067403], [4.268934, 1.34643, 27.411712], [4.243557, 1.32577, 35.456163], [4.228539, 1.331351, 43.498164], [1.57562, 4.504161, 28.009653], [1.583354, 4.51623, 36.034303], [1.588519, 4.531263, 44.074049], [4.498928, 4.267085, 27.429421], [4.510811, 4.248933, 35.458945], [4.504477, 4.249658, 43.504502], [5.360715, 5.628497, 21.686077], [5.431293, 5.779208, 29.706785], [5.429398, 5.770027, 37.745838], [5.404219, 5.742326, 45.796569], [3.322256, 2.845931, 29.725866], [3.316358, 2.849027, 37.766658], [3.331209, 2.809231, 45.82455], [-0.017484, 0.031395, 23.709989], [-0.005389, 0.0, 31.723204], [-0.012018, 0.001966, 39.769307], [2.934583, 2.923768, 23.683115], [2.915611, 2.921, 31.723204], [2.910783, 2.923691, 39.765755], [2.865544, 2.920957, -0.008635], [-0.000663, 0.003817, 27.709681], [-0.007544, 0.0, 35.745233], [-0.018904, 0.012565, 43.80149], [2.916132, 2.925233, 27.7027], [2.913456, 2.921, 35.745233], [2.904987, 2.933002, 43.783227], [2.95203, 5.739722, 25.71678], [2.944557, 5.716871, 33.730554], [2.93442, 5.723689, 41.77069], [5.804248, 2.846675, 25.68476], [5.80551, 2.795871, 33.737884], [5.798881, 2.798089, 41.778139], [2.88317, 0.162504, 21.743061], [2.887012, 0.123004, 29.718708], [2.882354, 0.125129, 37.759913], [2.890935, 0.173006, 45.762257], [0.025095, 3.039425, 29.706872], [0.021401, 3.046129, 37.752583], [0.002127, 3.103714, 45.758416]]}}, "run_times": ["r²SCAN relaxation of a strained layer in the DFT code, 4 runs (20 atoms): 33 to 85 s each on 16 vCPUs (AMD EPYC, Intel Xeon).", "r²SCAN bands and permittivity of a strained layer in the DFT code, 2 runs (20 atoms): 101 to 110 s each on 16 vCPUs (AMD EPYC).", "r²SCAN, HSE06, dielectric-dependent hybrid and spin–orbit levels of a strained layer in the DFT code, 2 runs (20 atoms): 125 to 313 s each on 16 vCPUs (AMD EPYC, Intel Xeon).", "r²SCAN relaxation of the superlattice (120 atoms): 393 s on 16 vCPUs (Intel Xeon)."]}